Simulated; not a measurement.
{"formula": "CdIrCl6", "space_group": "C2", "property": "electric field gradients and quadrupole couplings", "method": {"name": "r²SCAN+rVV10", "program": "dft", "known_error": "These runs use the DFT code's usual PAW data, as the ground state did."}, "notes": ["The gradients are for atoms at rest. Vzz is the tensor's principal value of largest size. A coupling is the size of eQVzz/h, for the isotope's tabulated quadrupole moment Q (Stone, IAEA, INDC(NDS)-0833, 2021). A site's number counts its element's sites in the structure's order.", "Spin–orbit coupling is left out, which can move the gradients at and beside Ir. In our tests it moved some heavy elements' by next to nothing, and Bi's in Bi₂Se₃ by over half.", "The gradients are those of the magnetic state, whose order, uneven filling of the orbitals or slight distortion can give a site a gradient or an asymmetry that the structure's symmetry forbids. Where it makes a site's atoms differ, the largest is given. An NQR line leaves out the hyperfine field of that order, which would split it.", "The gradient at Ir depends on how its open d shell is filled, which spin–orbit coupling, left out here, can change. In our tests on four salts of Fe with nearly degenerate d orbitals, the splittings were mostly 1.6 to 3 times too large.", "The remaining notes are on the crystal's structure and ground state.", "Without a U, r²SCAN+rVV10 can turn an insulating oxide or halide with moments into a metal.", "The magnetic orders were compared without spin–orbit coupling, which is strong on Ir, and can change which is lowest.", "r²SCAN+rVV10 can give a metal moments that are too large, or that the real one lacks, and can choose the wrong order."], "caution": "Some of these results are doubtful; see the notes after them.", "structure": {"cell": {"a": 6.331, "b": 11.017, "c": 5.978, "beta": 110.72}, "sites": [["Cd", "2a", 0, 0, 0], ["Ir", "2a", 0, 0.3306, 0], ["Cl", "4c", 0.2229, 0.3292, 0.7652], ["Cl", "4c", 0.2293, 0.1823, 0.2458], ["Cl", "4c", 0.2273, 0.4806, 0.2436]], "relaxed_in": "r²SCAN+rVV10", "starting_structure": "a guess, made by putting other elements into another crystal's structure, and relaxing or resizing it with learned potentials"}, "values": {"sites": {"Cd": {"Vzz_1e21_V_per_m2": 3.36, "asymmetry": 0.43}, "Ir": {"Vzz_1e21_V_per_m2": 11.4, "asymmetry": 0.02, "Vzz_axis": "at 48° to its shortest bond (to Cl)", "isotope": "191Ir", "quadrupole_coupling_size_MHz": 225, "highest_NQR_line_MHz": 112}, "Cl1": {"Vzz_1e21_V_per_m2": 18.0, "asymmetry": 0.59, "isotope": "35Cl", "quadrupole_coupling_size_MHz": 35.6, "highest_NQR_line_MHz": 18.8}, "Cl2": {"Vzz_1e21_V_per_m2": 18.7, "asymmetry": 0.61, "isotope": "35Cl", "quadrupole_coupling_size_MHz": 36.9, "highest_NQR_line_MHz": 19.6}, "Cl3": {"Vzz_1e21_V_per_m2": 19.0, "asymmetry": 0.64, "isotope": "35Cl", "quadrupole_coupling_size_MHz": 37.5, "highest_NQR_line_MHz": 20.0}}}, "ground_state": {"method": "r²SCAN+rVV10", "program": "dft", "energy_above_hull_meV_per_atom": 0, "magnetic_order": "ferromagnetic", "kind_of_order_is_decided_in_this_method": false}, "notes_on_the_results": {"notes": ["By Löwdin's projections in the DFT code, Ir's d orbitals hold 7.42 electrons, and dxy + dx²−y² − (dxz + dyz)/2 − dz² is +0.15, with z along the axis of Vzz. These counts move charge from anions to cations, so they compare only between sites with like neighbours, and to about 0.03 electron. A positive imbalance makes Vzz more positive, but uneven p orbitals, which aren't counted, often outweigh it.", "The gradient at Ir is less sure than the known error says.", "At Cd, Cl1, Cl2 and Cl3, a coarser mesh of k-points may change the gradient by up to a quarter, or by 0.04 × 10²¹ V/m² where it is small.", "The remaining notes are on the crystal's structure and ground state.", "The magnetic order is undecided, since the lowest states are too close to rank with confidence.", "We don't give the band gap with spin–orbit coupling, which is in doubt."]}, "run_times": {"this_property": ["r²SCAN+rVV10 single point with electric field gradients (8 atoms, 2,366 k-points, spin-polarised): 73 s on 16 vCPUs (AMD EPYC).", "r²SCAN+rVV10 single point with electric field gradients on a coarser k-mesh as a check (8 atoms, 972 k-points, spin-polarised): 86 s on 16 vCPUs (Intel Xeon).", "r²SCAN+rVV10 single point (8 atoms, 640 k-points, spin-polarised): 72 s on 16 vCPUs (AMD EPYC).", "Together these used 62 vCPU-minutes."]}}